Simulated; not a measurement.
{"formula": "C9H15N5O3", "space_group": "P-1", "property": "orbital make-up of the electronic states", "method": {"name": "r²SCAN+rVV10, with Löwdin's projections of the states", "program": "our DFT code", "known_error": "In our tests on 61 crystals, our DFT code and VASP agreed within 0.05 eV on a centre and 1 point on a share nine times in ten, but another choice of orbitals often changes a share by 10 to 60% of itself, and typically moves a centre by 0.1 eV, or by 0.3 for an early metal's d and 0.7 for a metal's p."}, "notes": ["Our DFT code projects the states on free atoms' orbitals, made orthogonal by Löwdin's method, and our own script averages over energy, so counts and shares are approximate.", "A shell's centre is the mean energy of the middle 80% of its filled states, over all its element's atoms, and its marks are the means around their 10% and 90% points. Its count includes its share of the bonds, so a formally empty shell has one too.", "Energies are from the valence-band top, and states are counted down to −12 eV. A shell may have gaps between its marks, so its centre is a mean and needn't be a level. Weight in a distant band can pull a mark far out, and the centre too.", "The shares of the highest filled and the lowest empty state are means over any states that are degenerate with them. Those within 0.3 eV can differ, since a flatter band nearby can outweigh that state.", "The rest of the states lies in shells that aren't named, such as most elements' outer s, or in no orbital, as between the atoms."], "caution": "Some of these results are doubtful; see the notes after them.", "values": {"filled_shells": {"C 2p": {"electrons_per_atom": 2.6, "centre_eV": -6.06, "lower_mark_eV": -10.2, "upper_mark_eV": -3.1}, "H 1s": {"electrons_per_atom": 0.6, "centre_eV": -6.25, "lower_mark_eV": -10.3, "upper_mark_eV": -3.0}, "O 2p": {"electrons_per_atom": 4.7, "centre_eV": -4.08, "lower_mark_eV": -7.9, "upper_mark_eV": -0.9}, "N 2p": {"electrons_per_atom": 3.4, "centre_eV": -5.45, "lower_mark_eV": -10.3, "upper_mark_eV": -1.3}}, "shares_within_0.3_eV_of_the_valence_band_top_percent": {"O 2p": 58, "N 2p": 26, "C 2p": 5, "H 1s": 2, "the rest": 9}, "shares_within_0.3_eV_of_the_conduction_band_bottom_percent": {"N 2p": 45, "O 2p": 25, "C 2p": 25, "H 1s": 2, "the rest": 3}, "shares_of_the_highest_filled_state_percent": {"O 2p": 58, "N 2p": 28, "C 2p": 5, "H 1s": 1, "the rest": 9}, "shares_of_the_lowest_empty_state_percent": {"N 2p": 43, "C 2p": 27, "O 2p": 23, "H 1s": 3, "the rest": 4}}, "structure": {"cell": {"a": 7.771, "b": 8.379, "c": 8.881, "alpha": 75.24, "beta": 84.49, "gamma": 65.04}, "sites": [["C", "2i", 0.0653, 0.2533, 0.274], ["C", "2i", 0.1425, 0.8295, 0.158], ["C", "2i", 0.1756, 0.543, 0.1263], ["C", "2i", 0.186, 0.7007, 0.3181], ["C", "2i", 0.2081, 0.3945, 0.4128], ["C", "2i", 0.2273, 0.7012, 0.0496], ["C", "2i", 0.2582, 0.0801, 0.5074], ["C", "2i", 0.3205, 0.2566, 0.6646], ["C", "2i", 0.3339, 0.0852, 0.6485], ["H", "2i", -0.0112, 0.904, 0.1389], ["H", "2i", 0.0035, 0.1567, 0.3231], ["H", "2i", 0.048, 0.6119, 0.756], ["H", "2i", 0.0359, 0.5691, 0.0851], ["H", "2i", 0.0907, 0.7534, 0.4088], ["H", "2i", 0.1476, 0.2166, 0.1719], ["H", "2i", 0.1728, 0.7611, 0.9306], ["H", "2i", 0.2049, 0.9269, 0.144], ["H", "2i", 0.2795, 0.4135, 0.1065], ["H", "2i", 0.3311, 0.6617, 0.3551], ["H", "2i", 0.3542, 0.627, 0.6175], ["H", "2i", 0.3811, 0.6553, 0.0453], ["H", "2i", 0.3734, 0.3924, 0.7989], ["H", "2i", 0.3996, 0.7202, 0.7269], ["H", "2i", 0.4256, 0.159, 0.8837], ["O", "2i", 0.2494, 0.9464, 0.4829], ["O", "2i", 0.3989, 0.6041, 0.7218], ["O", "2i", 0.4827, 0.9163, 0.8769], ["N", "2i", 0.1686, 0.5401, 0.2941], ["N", "2i", 0.1852, 0.2454, 0.3956], ["N", "2i", 0.2645, 0.4033, 0.546], ["N", "2i", 0.3664, 0.2733, 0.7981], ["N", "2i", 0.4124, 0.9245, 0.7508]], "relaxed_in": "r²SCAN+rVV10", "starting_structure": "a measured one from the Crystallography Open Database"}, "ground_state": {"method": "r²SCAN+rVV10", "program": "our DFT code", "energy_above_hull_meV_per_atom": 216, "magnetic_order": "none"}, "notes_on_the_results": {"notes": ["What a shell has below the lowest energy that is counted, as in the 2s bands of N, O and F, is left out, so its count can be short. That limit may run through a band here, so the marks and centres of C 2p, H 1s and N 2p may depend on it.", "The remaining notes are on the crystal's structure and ground state.", "In our tests on crystals of molecules, so narrow a gap in r²SCAN+rVV10 was typically 25 to 40% narrower than HSE06's, which may itself be too narrow."]}, "run_times": {"this_property": ["Our DFT code, r²SCAN+rVV10 single point with density of states (64 atoms, 48 k-points, 448-point k-mesh for the density of states): 2.0 min on 16 vCPUs (AMD EPYC)."]}}